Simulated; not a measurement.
{"material": "amorphous Y₀.₆Be₀.₄O₁.₁₁N₀.₁₂ on 4H-SiC", "family": "amorphous insulators on GaN and silicon carbide", "design": {"channel": "4H-SiC", "host": "Y", "guest": "Be", "share": 0.4, "nitrogen": 0.1}, "what": "one cell of amorphous Y₀.₆Be₀.₄O₁.₁₁N₀.₁₂", "formula": "Be20Y30N6O56", "method": "Quenched from the melt with the learned potential PET-MAD, which also gave the vibrations, and relaxed with its cell in r²SCAN (our DFT code). The gap with vibrations is from one snapshot, so its difference from the gap at rest is noisy. A gap is at Γ. It passes over one filled level for every 20 anions, and up to as many empty ones that are spread over fewer than ten atoms. The optical permittivity is from r²SCAN in VASP.", "check_against_measurements": {"summary": "Barriers for holes were compared with 18 photoemission values from three groups, mostly of simple oxides on GaN. A change of insulator within one group's values was 0.63 eV off, against 1.03 eV for predicting no change, but among the metal oxides alone it was hardly better than predicting no change. Barriers for electrons failed the same check (1.6 eV off, no better than no change), and oxynitrides, the interface's own dipole and the other properties are unchecked.", "properties": {"barrier for holes": {"bar": "missed, with an error in a change of 0.63 eV, where 0.5 was allowed and predicting no change gives 1.03", "least_change_taken_as_resolved": "0.65 eV"}}, "failed": {"barrier for electrons": "an error in a change of 1.63 eV, against a bar of 0.50 and 1.60 for predicting no change"}}, "known_limit": "Against 12 measured cases on GaN and SiC, ten of this method's conduction edges were within about 0.8 eV, as often high as low. MgO's was about 3 eV too low, and that of an oxide of Al and Ti 1.5 eV too high. So a change in the barrier for electrons between insulators was no better than predicting none.", "caveats": ["By our own rule, a cell is partly crystallised if its cations' strongest Bragg peak is over half a perfect crystal's. Glassy ones have 0.15 to 0.4 of it, and some lie between.", "The hybrid's gaps of these glasses can miss those of real films by about 2 eV either way. Silica's is 9.9 eV against a measured 8.9 (Afanas'ev and Stesmans, 2000), and MgO's barriers on GaN are 2.3 eV for holes and 0.1 for electrons, against a measured 1.2 and 2.8 (Supardan and colleagues, 2019)."], "quench_ps": 14.1, "partly_crystallised": false, "density_g_cm3": 4.335, "optical_permittivity_zz": 3.7, "gap_ev": {"r2scan": 3.476, "hse06": 4.289, "dielectric_dependent_pbe0": 5.175, "dielectric_dependent_pbe0_with_vibrations": 5.152}, "cations": {"Be": {"anions_around": 3.25, "median_bond_angstrom": 1.585}, "Y": {"anions_around": 6.333, "median_bond_angstrom": 2.302}}, "largest_force_left_ev_angstrom": 0.024, "structure_from_learned_potential": {"lattice_angstrom": [[11.365, 0.0, 0.0], [0.0, 11.365, 0.0], [0.0, 0.0, 11.365]], "sites_fractional": [["Y", 0.8442, 0.2057, 0.6207], ["Be", 0.6806, 0.9117, 0.238], ["O", 0.7428, 0.5588, 0.1129], ["Y", 0.9257, 0.4599, 0.7762], ["N", 0.1539, 0.5378, 0.6912], ["O", 0.7127, 0.7603, 0.7401], ["Y", 0.4484, 0.6061, 0.0748], ["Y", 0.8555, 0.2137, 0.278], ["Y", 0.6283, 0.3916, 0.1827], ["O", 0.2308, 0.7618, 0.3226], ["Be", 0.1403, 0.8447, 0.7555], ["O", 0.1149, 0.7823, 0.6335], ["O", 0.8834, 0.8466, 0.5636], ["O", 0.5023, 0.2508, 0.2255], ["O", 0.3148, 0.3209, 0.5696], ["O", 0.7994, 0.3763, 0.9077], ["Y", 0.2595, 0.9036, 0.9941], ["O", 0.2968, 0.7276, 0.0909], ["O", 0.4608, 0.5534, 0.7233], ["Y", 0.9256, 0.4934, 0.4006], ["O", 0.365, 0.098, 0.6962], ["O", 0.9137, 0.6543, 0.2715], ["O", 0.8822, 0.8493, 0.9023], ["Y", 0.9349, 0.9471, 0.1179], ["O", 0.5475, 0.8872, 0.1923], ["Y", 0.3863, 0.8944, 0.3003], ["N", 0.5675, 0.671, 0.9415], ["O", 0.705, 0.0582, 0.2431], ["O", 0.3514, 0.0105, 0.1449], ["Y", 0.7497, 0.7282, 0.9927], ["Y", 0.8902, 0.4435, 0.0669], ["Be", 0.0021, 0.6644, 0.1695], ["Y", 0.154, 0.6052, 0.9813], ["Be", 0.9729, 0.7447, 0.5903], ["O", 0.9914, 0.093, 0.2343], ["Y", 0.1769, 0.1015, 0.1952], ["Be", 0.1409, 0.8735, 0.2898], ["Y", 0.5681, 0.1003, 0.7193], ["O", 0.8053, 0.5938, 0.8666], ["Be", 0.991, 0.7733, 0.9271], ["Be", 0.315, 0.2016, 0.7774], ["Y", 0.6922, 0.7752, 0.5405], ["O", 0.6829, 0.8573, 0.371], ["O", 0.1916, 0.9664, 0.7897], ["Y", 0.0639, 0.1259, 0.8302], ["O", 0.5805, 0.1378, 0.9656], ["Be", 0.8187, 0.6779, 0.764], ["O", 0.7715, 0.8381, 0.1548], ["O", 0.0076, 0.861, 0.3317], ["Y", 0.1081, 0.3347, 0.5931], ["Be", 0.6351, 0.3219, 0.6883], ["O", 0.971, 0.7087, 0.0481], ["O", 0.915, 0.3817, 0.5527], ["O", 0.0298, 0.4691, 0.942], ["Be", 0.3795, 0.3764, 0.9971], ["Be", 0.2429, 0.6685, 0.2186], ["O", 0.6994, 0.4427, 0.6807], ["Be", 0.4424, 0.5476, 0.335], ["Y", 0.6567, 0.4351, 0.4927], ["N", 0.1151, 0.7535, 0.8607], ["Be", 0.4743, 0.5943, 0.5912], ["O", 0.0038, 0.6672, 0.4741], ["O", 0.1128, 0.164, 0.5073], ["O", 0.774, 0.2837, 0.1183], ["N", 0.4586, 0.5083, 0.473], ["O", 0.2766, 0.2464, 0.3145], ["Y", 0.5368, 0.0762, 0.1392], ["O", 0.7453, 0.6058, 0.4487], ["Y", 0.8281, 0.9331, 0.7341], ["O", 0.4551, 0.0347, 0.4097], ["Y", 0.7723, 0.1928, 0.9414], ["Be", 0.9697, 0.7395, 0.365], ["N", 0.373, 0.2635, 0.8945], ["Y", 0.6349, 0.4873, 0.8649], ["Y", 0.3067, 0.4407, 0.7709], ["O", 0.9676, 0.2753, 0.7523], ["O", 0.5063, 0.7239, 0.5796], ["Y", 0.1875, 0.6344, 0.5107], ["O", 0.6479, 0.9609, 0.6124], ["Be", 0.0864, 0.6648, 0.734], ["Be", 0.5124, 0.2453, 0.9124], ["O", 0.2075, 0.9888, 0.3573], ["Be", 0.3237, 0.9862, 0.7646], ["N", 0.6348, 0.2316, 0.578], ["Be", 0.2822, 0.215, 0.9916], ["O", 0.4068, 0.9063, 0.8343], ["O", 0.129, 0.4652, 0.4325], ["O", 0.985, 0.3777, 0.2381], ["O", 0.3259, 0.5539, 0.2628], ["Y", 0.2999, 0.1356, 0.481], ["O", 0.1208, 0.5968, 0.1798], ["O", 0.3156, 0.4992, 0.959], ["Y", 0.7156, 0.6794, 0.2706], ["O", 0.5497, 0.5672, 0.2526], ["O", 0.1964, 0.2588, 0.7553], ["O", 0.9282, 0.0853, 0.9747], ["O", 0.7525, 0.3791, 0.3408], ["Y", 0.0035, 0.0024, 0.4756], ["O", 0.9374, 0.6606, 0.701], ["O", 0.5162, 0.4152, 0.0217], ["Be", 0.3713, 0.2659, 0.2188], ["O", 0.1953, 0.1133, 0.992], ["O", 0.844, 0.1125, 0.4507], ["Be", 0.3848, 0.4026, 0.5052], ["O", 0.1272, 0.9118, 0.1407], ["O", 0.7533, 0.1051, 0.7724], ["O", 0.9678, 0.0456, 0.6719], ["Y", 0.6473, 0.0559, 0.4407], ["O", 0.5844, 0.2932, 0.8075], ["Y", 0.5112, 0.7521, 0.777], ["Y", 0.1767, 0.4179, 0.2561], ["O", 0.2996, 0.3033, 0.1041]]}, "structure_after_r2scan": {"lattice_angstrom": [[11.452, -0.156, -0.177], [-0.156, 11.256, -0.017], [-0.177, -0.017, 11.38]], "sites_fractional": [["Y", 0.8377, 0.2049, 0.6235], ["Be", 0.6755, 0.9126, 0.2355], ["O", 0.7436, 0.5576, 0.1104], ["Y", 0.918, 0.4589, 0.7759], ["N", 0.1558, 0.5427, 0.6975], ["O", 0.7168, 0.7571, 0.7344], ["Y", 0.451, 0.6134, 0.0718], ["Y", 0.8523, 0.2113, 0.2769], ["Y", 0.6288, 0.3929, 0.1797], ["O", 0.228, 0.7616, 0.3254], ["Be", 0.1468, 0.8474, 0.7636], ["O", 0.1177, 0.7852, 0.6417], ["O", 0.8868, 0.8468, 0.5639], ["O", 0.5022, 0.2506, 0.2254], ["O", 0.3112, 0.3303, 0.5763], ["O", 0.7939, 0.3736, 0.9075], ["Y", 0.2456, 0.9075, 0.0045], ["O", 0.2968, 0.7318, 0.0945], ["O", 0.4639, 0.5489, 0.7146], ["Y", 0.9265, 0.4907, 0.4002], ["O", 0.36, 0.1089, 0.6903], ["O", 0.9197, 0.6517, 0.2707], ["O", 0.8849, 0.8482, 0.9024], ["Y", 0.932, 0.9455, 0.1195], ["O", 0.5402, 0.8903, 0.1934], ["Y", 0.3826, 0.8964, 0.3009], ["N", 0.5675, 0.6728, 0.9363], ["O", 0.7003, 0.0607, 0.242], ["O", 0.3464, 0.0166, 0.1478], ["Y", 0.7501, 0.7251, 0.9904], ["Y", 0.8892, 0.4432, 0.0674], ["Be", 0.0069, 0.6631, 0.1703], ["Y", 0.1559, 0.6015, 0.9814], ["Be", 0.9741, 0.7459, 0.5933], ["O", 0.9888, 0.0909, 0.2414], ["Y", 0.1732, 0.1061, 0.2015], ["Be", 0.1403, 0.8742, 0.2965], ["Y", 0.5633, 0.0833, 0.7166], ["O", 0.803, 0.592, 0.8644], ["Be", 0.9908, 0.7714, 0.9311], ["Be", 0.3102, 0.2026, 0.7783], ["Y", 0.6959, 0.7733, 0.5345], ["O", 0.6858, 0.8539, 0.3652], ["O", 0.2096, 0.9653, 0.8019], ["Y", 0.06, 0.1308, 0.8354], ["O", 0.5761, 0.1317, 0.9593], ["Be", 0.8215, 0.6784, 0.7646], ["O", 0.7647, 0.841, 0.151], ["O", 0.009, 0.8613, 0.3354], ["Y", 0.1052, 0.3343, 0.5955], ["Be", 0.6289, 0.3139, 0.684], ["O", 0.9692, 0.7081, 0.0509], ["O", 0.9144, 0.3817, 0.5559], ["O", 0.0248, 0.4681, 0.9437], ["Be", 0.3811, 0.3772, 0.9981], ["Be", 0.2451, 0.6686, 0.2204], ["O", 0.7021, 0.4331, 0.6815], ["Be", 0.4477, 0.547, 0.3314], ["Y", 0.6616, 0.4288, 0.4912], ["N", 0.1148, 0.757, 0.8684], ["Be", 0.4795, 0.5879, 0.5821], ["O", 0.0044, 0.6679, 0.4791], ["O", 0.115, 0.1649, 0.5051], ["O", 0.7698, 0.2832, 0.1174], ["N", 0.4696, 0.4996, 0.466], ["O", 0.281, 0.25, 0.3175], ["Y", 0.5325, 0.0777, 0.1349], ["O", 0.7517, 0.6036, 0.4466], ["Y", 0.8299, 0.9326, 0.7332], ["O", 0.4517, 0.0311, 0.4199], ["Y", 0.7683, 0.1888, 0.9429], ["Be", 0.9729, 0.7376, 0.3676], ["N", 0.3687, 0.2608, 0.8994], ["Y", 0.6308, 0.4835, 0.8611], ["Y", 0.3074, 0.4418, 0.7696], ["O", 0.9637, 0.2754, 0.7573], ["O", 0.5109, 0.719, 0.5693], ["Y", 0.1861, 0.6387, 0.5182], ["O", 0.6565, 0.9574, 0.6057], ["Be", 0.0866, 0.6678, 0.738], ["Be", 0.5057, 0.2359, 0.9036], ["O", 0.2098, 0.9904, 0.3583], ["Be", 0.3336, 0.9903, 0.756], ["N", 0.6317, 0.2256, 0.572], ["Be", 0.2779, 0.2171, 0.9968], ["O", 0.4414, 0.9213, 0.7907], ["O", 0.1288, 0.468, 0.4359], ["O", 0.9859, 0.376, 0.2395], ["O", 0.3287, 0.5579, 0.2632], ["Y", 0.3014, 0.1383, 0.485], ["O", 0.1227, 0.5946, 0.1782], ["O", 0.3168, 0.5012, 0.958], ["Y", 0.7213, 0.6781, 0.2688], ["O", 0.5524, 0.5691, 0.2488], ["O", 0.192, 0.2589, 0.7572], ["O", 0.9247, 0.0865, 0.9792], ["O", 0.7557, 0.3773, 0.3394], ["Y", 0.9987, 0.0064, 0.4754], ["O", 0.939, 0.6621, 0.7044], ["O", 0.5161, 0.4209, 0.0205], ["Be", 0.3723, 0.2691, 0.2209], ["O", 0.1856, 0.1175, 0.0003], ["O", 0.8423, 0.1146, 0.4519], ["Be", 0.3881, 0.4026, 0.5088], ["O", 0.123, 0.913, 0.1447], ["O", 0.7493, 0.1008, 0.773], ["O", 0.9689, 0.0495, 0.6742], ["Y", 0.6432, 0.0586, 0.439], ["O", 0.5728, 0.2869, 0.7993], ["Y", 0.5192, 0.7501, 0.7648], ["Y", 0.1779, 0.4195, 0.2617], ["O", 0.3003, 0.3081, 0.107]]}, "run_times": ["r²SCAN and HSE06 on the channel's crystal in our DFT code (8 atoms): 8 s on 16 vCPUs (Intel Xeon).", "melt, quench and vibrations of the glass with PET-MAD, 6 runs (112 atoms): 2,120 to 2,527 s each on 4 vCPUs (AMD EPYC).", "r²SCAN relaxation of the glass in our DFT code, 6 runs (112 atoms): 269 to 665 s each on 16 vCPUs (Intel Xeon).", "levels of the glass in our DFT code, once with HSE06 and twice with dielectric-dependent PBE0, 6 runs (112 atoms): 243 to 644 s each on 16 vCPUs (Intel Xeon).", "melt and quench of the insulator on the channel with PET-MAD, 10 runs (287 atoms): 723 to 2,411 s each on 16 vCPUs (AMD EPYC, Intel Xeon).", "r²SCAN relaxation of the stack in our DFT code, 10 runs (383 atoms): 186 to 291 s each on 16 vCPUs (Intel Xeon)."]}